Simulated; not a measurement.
{"formula": "La10Sb3Se7", "space_group": "C2/m", "property": "electric field gradients and quadrupole couplings", "method": {"name": "r²SCAN+rVV10", "program": "dft", "known_error": "In our tests on 74 crystals, 83 quadrupole couplings of various elements lay typically 10% from the measured ones, and within 25% four times in five, though small ones can be far off."}, "notes": ["The gradients are for atoms at rest. Vzz is the tensor's principal value of largest size. A coupling is the size of eQVzz/h, for the isotope's tabulated quadrupole moment Q (Stone, IAEA, INDC(NDS)-0833, 2021). A site's number counts its element's sites in the structure's order.", "Spin–orbit coupling is left out, which can move the gradients at and beside Sb. In our tests it moved some heavy elements' by next to nothing, and Bi's in Bi₂Se₃ by over half."], "caution": "Some of these results are doubtful; see the notes after them.", "values": {"sites": {"La1": {"Vzz_1e21_V_per_m2": -3.9, "asymmetry": 0.17, "isotope": "139La", "quadrupole_coupling_size_MHz": 19.4, "highest_NQR_line_MHz": 4.15}, "La2": {"Vzz_1e21_V_per_m2": -8.79, "asymmetry": 0.09, "isotope": "139La", "quadrupole_coupling_size_MHz": 43.8, "highest_NQR_line_MHz": 9.37}, "La3": {"Vzz_1e21_V_per_m2": 5.04, "asymmetry": 0.34, "isotope": "139La", "quadrupole_coupling_size_MHz": 25.1, "highest_NQR_line_MHz": 5.31}, "Sb1": {"Vzz_1e21_V_per_m2": 0.86, "asymmetry": 0.42, "Vzz_axis": "towards a neighbouring La", "isotope": "121Sb", "quadrupole_coupling_size_MHz": 11.3, "highest_NQR_line_MHz": 3.3}, "Sb2": {"Vzz_1e21_V_per_m2": 0.6, "asymmetry": 0.53, "Vzz_axis": "along c", "isotope": "121Sb", "quadrupole_coupling_size_MHz": 7.84, "highest_NQR_line_MHz": 2.24}, "Se1": {"Vzz_1e21_V_per_m2": -0.89, "asymmetry": 0.54}, "Se2": {"Vzz_1e21_V_per_m2": -1.83, "asymmetry": 0.49}, "Se3": {"Vzz_1e21_V_per_m2": 0.42, "asymmetry": 0.47}, "Se4": {"Vzz_1e21_V_per_m2": 0.73, "asymmetry": 0.32}}}, "structure": {"cell": {"a": 7.627, "b": 22.019, "c": 7.607, "beta": 109.34}, "sites": [["La", "4i", 0.2542, 0, 0.7434], ["La", "8j", 0.2483, 0.3997, 0.7481], ["La", "8j", 0.2486, 0.303, 0.2386], ["Sb", "2a", 0, 0, 0], ["Sb", "4h", 0, 0.2973, 0.5], ["Se", "2d", 0, 0.5, 0.5], ["Se", "4g", 0, 0.2003, 0], ["Se", "4g", 0, 0.4029, 0], ["Se", "4h", 0, 0.0994, 0.5]], "relaxed_in": "r²SCAN+rVV10", "starting_structure": "a guess, made by putting other elements into another crystal's structure, and relaxing or resizing it with learned potentials"}, "ground_state": {"method": "r²SCAN+rVV10", "program": "dft", "energy_above_hull_meV_per_atom": 9, "magnetic_order": "none"}, "notes_on_the_results": {"notes": ["At Sb1, a coarser mesh of k-points changes the gradient by 22%.", "At Sb2, a coarser mesh of k-points changes the gradient by 18%.", "By Löwdin's projections, Sb1's p orbital along the axis of Vzz holds 1.29 electrons, and the two across it 1.28 each on average; Sb2's p orbital along the axis of Vzz holds 1.29 electrons, and the two across it 1.28 each on average. These counts move charge from anions to cations, so they compare only between sites with like neighbours, and to about 0.03 electron. In our tests an imbalance of under 0.2 electron followed the gradient poorly.", "At La1, La2, La3, Se1, Se2, Se3 and Se4, a coarser mesh of k-points may change the gradient by up to a quarter, or by 0.04 × 10²¹ V/m² where it is small."]}, "run_times": {"this_property": ["r²SCAN+rVV10 single point with electric field gradients, 2 runs (20 atoms): 41 s (192 k-points) and 72 s (375 k-points) on 16 vCPUs (AMD EPYC).", "r²SCAN+rVV10 single point (20 atoms, 192 k-points): 72 s on 16 vCPUs (AMD EPYC).", "Together these used 49 vCPU-minutes."]}}